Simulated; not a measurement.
{"formula": "Mg2AgAu", "space_group": "P4/mmm", "property": "plasma frequency and Fermi velocity", "method": {"name": "r²SCAN", "program": "The DFT code and BoltzTraP2 26.3.1", "known_error": "In our tests on 28 metals, its plasma frequencies missed the measured ones by 13% in the median and were mostly too high, most of all in the magnets Fe and FeSn, at 1.7 and 2.6 times the measured."}, "notes": ["BoltzTraP2 interpolated the bands from 272 irreducible k-points. The sums over the Fermi surface are at 300 K, without spin–orbit coupling. The plasma frequency is Drude's, unscreened. All electrons are taken to have one mean free path λ, which isn't calculated. Correlations that make electrons heavier are left out."], "structure": {"cell": {"a": 4.593, "c": 3.354}, "sites": [["Mg", "2e", 0, 0.5, 0.5], ["Ag", "1a", 0, 0, 0], ["Au", "1c", 0.5, 0.5, 0]], "relaxed_in": "r²SCAN", "starting_structure": "a calculated one from the Open Quantum Materials Database"}, "values": {"plasma_frequency_eV": 8.27, "rms_fermi_velocity_1e5_m_per_s": 13.1, "resistivity_times_mean_free_path_1e-16_ohm_m2": 9.68, "lowest_plasma_frequency_eV": 7.97, "highest_plasma_frequency_eV": 8.41, "resistivity_times_mean_free_path_along_best_axis_1e-16_ohm_m2": 9.39, "resistivity_times_mean_free_path_along_worst_axis_1e-16_ohm_m2": 10.3}, "ground_state": {"method": "r²SCAN", "program": "dft", "energy_above_hull_meV_per_atom": 14, "magnetic_order": "none"}, "notes_on_the_results": {"notes": ["The plasma frequency is 8.41 eV in the ab plane and 7.97 along c, with a root mean square of 8.27. On their own k-mesh, these sums have 0.27 states per eV and atom at the Fermi level.", "The resistivity times λ is 9.39 × 10⁻¹⁶ Ω m² in the ab plane and 10.3 along c, with a harmonic mean of 9.68.", "The remaining notes are on the crystal's structure and ground state.", "The crystal lies 14 meV per atom above another structure of this formula, one from the Materials Project in space group Fm-3m."]}, "run_times": {"this_property": ["r²SCAN single point with band energies, 3 runs (4 atoms, 576 k-points): from 9 s (bands at 110 k-points) to 11 s (bands at 320 k-points) on 4 vCPUs (AMD EPYC), summing to 29 s.", "BoltzTraP2, band interpolation and Boltzmann transport, 2 runs (4 atoms, 4 bands): 6 s (272 irreducible k-points) and 7 s (110 irreducible k-points) on 4 vCPUs (AMD EPYC).", "Together these used 2.8 vCPU-minutes."]}}